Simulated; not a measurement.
{"formula": "K2TiO3", "space_group": "Cmcm", "property": "core-level binding energy in X-ray photoemission", "of": {"line": "K 2p3/2"}, "method": {"name": "HSE06 without the valence electrons' spin–orbit coupling, with a core electron taken out of one atom in a supercell of 48 atoms, and the valence electrons relaxed (ΔSCF)", "program": "dft", "known_error": "In our tests without moments, this calculation in HSE06 missed 25 measured lines of B to Ti by 0.45 eV on average, mostly on the low side."}, "notes": ["The hole leaves the supercell charged. The DFT code adds 0.71 eV for its periodic images, with the electrons' permittivity of 2.8 to 3.5 that it gives in r²SCAN.", "Counted from the valence band's top, an energy tells as much of that top as of the atom's charge, and a spectrum that is counted from the Fermi level would lie higher.", "The energies are the calculation's own, with no measured line to set their scale. In the supercell, the DFT code's search for a lower state of the electrons was off. Satellites, vibrations and surfaces are left out.", "The remaining notes are on the crystal's structure and ground state.", "In a wide-gap oxide of Ti, V, Nb, Ta, Mo or W, the gap in r²SCAN is typically 0 to 15% below the measured edge of absorption, by our tests."], "structure": {"cell": {"a": 10.029, "b": 6.955, "c": 5.446}, "sites": [["K", "8g", 0.1624, 0.1482, 0.25], ["Ti", "4c", 0, 0.5852, 0.25], ["O", "4c", 0, 0.8379, 0.25], ["O", "8e", 0.3737, 0, 0]], "relaxed_in": "r²SCAN", "starting_structure": "a calculated one from the Materials Project"}, "values": {"binding_energy_from_the_valence_band_top_eV": 289.99, "counted_from": "the valence band's top"}, "ground_state": {"method": "r²SCAN", "program": "dft", "energy_above_hull_meV_per_atom": 0, "magnetic_order": "none"}, "notes_on_the_results": {"notes": ["The same calculation in plain r²SCAN gives 293.32 eV. Part of that difference is the core's own, and alike in all of the element's crystals."]}, "run_times": {"this_property": ["HSE06 single point (12 atoms, 32 k-points): 11 s on 16 vCPUs (AMD EPYC).", "r²SCAN DFPT permittivity and Born charges with their ground state (12 atoms, 75 k-points, further k-points of its own for the field's response): 9 s on 16 vCPUs (AMD EPYC).", "pydefect, image-charge correction: 2 s on 4 vCPUs (AMD EPYC).", "HSE06 ΔSCF core-level binding energy from a ground state and a spin-polarised core-hole run (48 atoms, 8 k-points): 18 min on 16 vCPUs (AMD EPYC).", "r²SCAN single point (12 atoms, 32 k-points): 5 s on 4 vCPUs (AMD EPYC).", "r²SCAN ΔSCF core-level binding energy from a ground state and a spin-polarised core-hole run (48 atoms, 8 k-points): 42 s on 16 vCPUs (AMD EPYC).", "Together these used 5.2 vCPU-hours."]}}